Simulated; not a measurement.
{"formula": "Cu6Sn5", "space_group": "C2/c", "property": "dilute substitutional solute", "of": {"solute": "Ni"}, "method": {"name": "r²SCAN supercell, relaxed in a fixed cell and corrected for its strain", "program": "dft", "known_error": "In pure non-magnetic metals, plain r²SCAN missed 22 measured heats of solution by 0.13 eV on average and up to 0.5, 32 changes of volume by 0.6 Å³ and up to 3.8, with transition metals' the worst, and 18 bindings with a vacancy by 0.07 eV and up to 0.2, and all three heats at saturation were 0.3 to 0.7 eV too high; no compound was checked."}, "notes": ["One atom of Ni took the place of one of Cu or Sn in a supercell of 66 atoms that repeats every 9.8 Å, and the atoms were relaxed in the fixed cell. Each of seven unlike sites was calculated.", "No site between the atoms was calculated. Each relaxation kept its starting symmetry, so a lower form with less would have been missed. Zero-point motion and the entropy of vibrations are left out.", "An element's sites are numbered in the order in which the structure lists them.", "The values leave out spin–orbit coupling.", "The remaining notes are on the crystal's structure and ground state.", "r²SCAN puts grey tin, the reference for Sn, about 0.1 eV per atom too far below white tin, the metal (against the real difference in Mehl et al., arXiv:2010.07168). So a metal's formation energy can be about 0.1 eV too high for each Sn atom, as our fit to measured intermetallics also finds, with a wide scatter. That changes its energy above the hull only where elemental Sn is a competing phase."], "structure": {"cell": {"a": 10.985, "b": 7.275, "c": 9.833, "beta": 98.59}, "sites": [["Cu", "4a", 0, 0, 0], ["Cu", "4e", 0, 0.1616, 0.25], ["Cu", "8f", 0.1014, 0.475, 0.2034], ["Cu", "8f", 0.1937, 0.0045, 0.8915], ["Sn", "4e", 0, 0.8012, 0.25], ["Sn", "8f", 0.1081, 0.3373, 0.4707], ["Sn", "8f", 0.2136, 0.1557, 0.143]], "relaxed_in": "r²SCAN", "starting_structure": "a measured one from the Crystallography Open Database"}, "values": {"replaces": "Cu", "site": ["Cu", "4e", 0, 0.1616, 0.25], "heat_of_solution_from_its_element_eV": -0.62, "chemical_potential_of_the_replaced_atom_for_that_heat_from_its_element_eV": 0.0, "heat_of_solution_at_saturation_eV": -0.14, "change_of_volume_Å3_per_solute_atom": -3.9}, "ground_state": {"method": "r²SCAN", "program": "dft", "energy_above_hull_meV_per_atom": 19, "magnetic_order": "none"}, "notes_on_the_results": {"notes": ["Its heat of solution on Cu2 is −0.62 eV, counted from ferromagnetic fcc Ni (space group Fm-3m), so dissolving it gives off heat. That is for the growth of the host that favours the solute most, with a chemical potential, counted from the element at 0 K, of 0.00 eV for Cu, in equilibrium with elemental Sn. It would be −0.54 eV on Cu4, −0.51 eV on Cu3, −0.36 eV on Cu1, 0.91 eV on Sn1, 0.91 eV on Sn2 and 1.18 eV on Sn3, in the growth that favours each. At saturation the heat on Cu2 is −0.14 eV, with chemical potentials, counted from the elements at 0 K, of −0.48 eV for Ni and 0.00 eV for Cu, in equilibrium with elemental Cu and solid Ni₄Cu₃Sn₆ from our own calculations. That heat depends on how stable solid Ni₄Cu₃Sn₆ really is, for which only a predicted structure was used. With little or no cost even then, it may dissolve far beyond the dilute limit, or form a compound that isn't listed.", "Relaxing moves the nearest atoms: 6 Cu by 0.02 Å outwards on average; 5 Sn by 0.06 Å inwards on average. By the cell's stress and the host's bulk modulus, each atom of Ni would shrink the crystal by 3.9 Å³, or 22% of a mean atom's volume. The Ni has next to no moment."]}, "run_times": {"this_property": ["Choice of a supercell: 2 s on 16 vCPUs (AMD EPYC).", "r²SCAN single point, 17 runs: from 42 s (22 atoms, 405 k-points) to 8.2 min (66 atoms, 135 k-points) on 16 vCPUs (AMD EPYC), summing to 67 min.", "r²SCAN relaxation in a fixed cell, 28 runs (66 atoms, 16 k-points): from 60 s (4 steps) to 8.9 min (spin-polarised, 7 steps) on 16 vCPUs, summing to 93 min.", "Together these used 43 vCPU-hours.", "Its runs, timed or not, include those on the perfect crystal, but not any shared ones behind its elements' energies and its competing phases."]}}